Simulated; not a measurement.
{"formula": "CdAlCl4", "space_group": "P-1", "property": "Seebeck coefficient against doping and temperature", "of": {"carriers": "holes"}, "method": {"name": "Boltzmann equation at a constant relaxation time, on HSE06's bands with spin–orbit coupling, as our own script fitted them to its levels and r²SCAN's", "program": "The DFT code and BoltzTraP2 26.3.1", "known_error": "In our only tests with gaps over 1 eV in r²SCAN, on three oxides and TiCoSb, whose gaps reach 2.2 eV, it fell short of all 14 measured coefficients, typically by a third. Our checks add no k-points between the lines that a note describes, so a value can occasionally be off by several times what they show, above all where many bands cross near an edge, as in a supercell."}, "notes": ["Each mass is that of one parabolic band with as many holes and the same conductivity or Seebeck coefficient.", "The values without an axis are for grains of all orientations side by side. In so low a symmetry the axes are the conductivity's principal ones, which are found anew at each doping and temperature.", "While one sign of carrier conducts, the coefficient depends on how the relaxation time changes with energy, and not on its length. The second set of values has scattering in proportion to the density of states, which in doped crystals missed measurements by more, nearly always falling short, and sometimes had the wrong sign.", "The highest power factor is sought among the dopings of 10¹⁷ to 10²¹ per cm³ that give the coefficient the carriers' own sign, and leave the Fermi level within 0.5 eV of the gap.", "Doping only moves the Fermi level in the static crystal's bands, which is crude at 10²¹ per cm³. Phonon drag and polarons are left out, and whether the crystal can be so doped or so heated isn't calculated.", "The remaining notes are on the crystal's structure and ground state.", "The gap of a halide in r²SCAN+rVV10 is typically 25 to 35% too narrow, by our tests."], "caution": "Some of these results are doubtful; see the notes after them.", "values": {"net_doping_per_cm3": [1e+18, 1e+19, 1e+20, 1e+21], "seebeck_coefficient_microvolt_per_K": {"300 K": [747, 549, 351, 154], "600 K": [781, 582, 384, 179], "900 K": [788, 590, 391, 184]}, "seebeck_coefficient_with_scattering_by_density_of_states_microvolt_per_K": {"300 K": [745, 547, 355, 199], "600 K": [839, 640, 442, 244], "900 K": [849, 651, 452, 247]}, "seebeck_coefficient_by_axis_microvolt_per_K": {"best conducting": {"300 K": [730, 532, 334, 141], "600 K": [773, 575, 376, 174], "900 K": [784, 586, 386, 181]}, "second": {"300 K": [774, 575, 377, 174], "600 K": [794, 595, 396, 188], "900 K": [795, 596, 397, 189]}, "third": {"300 K": [747, 549, 350, 148], "600 K": [776, 577, 378, 173], "900 K": [786, 588, 388, 183]}}, "conductivity_over_relaxation_time_1e18_per_ohm_m_s": {"300 K": [0.0046, 0.046, 0.45, 4.1], "600 K": [0.0038, 0.038, 0.37, 3.5], "900 K": [0.0033, 0.033, 0.33, 3.2]}, "conductivity_over_relaxation_time_by_axis_1e18_per_ohm_m_s": {"best conducting": {"300 K": [0.007, 0.07, 0.69, 5.9], "600 K": [0.0052, 0.052, 0.52, 4.8], "900 K": [0.0045, 0.045, 0.45, 4.2]}, "second": {"300 K": [0.0043, 0.043, 0.43, 4.3], "600 K": [0.0041, 0.041, 0.41, 4.0], "900 K": [0.0038, 0.038, 0.38, 3.7]}, "third": {"300 K": [0.0024, 0.024, 0.24, 2.1], "600 K": [0.0019, 0.019, 0.19, 1.8], "900 K": [0.0017, 0.017, 0.17, 1.6]}}, "fermi_level_below_the_valence_band_top_eV": {"300 K": [-0.17, -0.11, -0.05, 0.03], "600 K": [-0.38, -0.26, -0.14, 0.0], "900 K": [-0.59, -0.42, -0.24, -0.04]}, "conductivity_mass_in_electron_masses": {"300 K": [6.1, 6.2, 6.2, 6.9], "600 K": [7.5, 7.5, 7.5, 8.0], "900 K": [8.4, 8.5, 8.5, 8.9]}, "seebeck_mass_in_electron_masses": {"300 K": [7.1, 7.1, 7.1, 6.3], "600 K": [4.6, 4.6, 4.6, 4.0], "900 K": [3.3, 3.3, 3.2, 2.8]}, "highest_power_factor_over_relaxation_time_1e10_W_per_m_K2_s": {"300 K": 10, "600 K": 11, "900 K": 11}, "doping_at_that_power_factor_per_cm3": {"300 K": 7e+20, "600 K": 9e+20, "900 K": 9e+20}, "seebeck_coefficient_at_that_power_factor_microvolt_per_K": {"300 K": 187, "600 K": 194, "900 K": 199}, "gap_of_these_bands_eV": 3.85}, "structure": {"cell": {"a": 6.383, "b": 6.413, "c": 9.267, "alpha": 76.61, "beta": 83.77, "gamma": 60.19}, "sites": [["Cd", "2i", 0.0101, 0.0444, 0.356], ["Al", "2i", 0.3345, 0.4158, 0.2578], ["Cl", "2i", 0.028, 0.7682, 0.1715], ["Cl", "2i", 0.3171, 0.1411, 0.1688], ["Cl", "2i", 0.3334, 0.3343, 0.4923], ["Cl", "2i", 0.3417, 0.5701, 0.8249]], "relaxed_in": "r²SCAN+rVV10", "starting_structure": "a calculated one from the Materials Project"}, "ground_state": {"method": "r²SCAN+rVV10", "program": "dft", "energy_above_hull_meV_per_atom": 12, "magnetic_order": "none"}, "notes_on_the_results": {"notes": ["The holes are so heavy that they may hop rather than move in bands, which the calculation assumes.", "The bands are r²SCAN's, corrected by a fit to HSE06's own levels at 40 k-points. Near the edges the fit misses a point that is left out of it by about 1 meV, on average.", "The bands have a gap of 3.85 eV, against a gap of 3.36 eV in r²SCAN with spin–orbit coupling.", "Within 0.3 eV of their top, the valence bands have maxima at the zone-boundary point k = (0, 0.5, 0) (one valley). Here k is in the reciprocal axes of the conventional cell. Valleys with a barrier of under 15 meV between them count as one. Where two bands cross, the interpolation can make the crossing look like a valley.", "The sums count the calculated bands' states within 1.2 eV of the band edges, with BoltzTraP2's limit on the Fermi function's argument (fd._FD_XMAX) set to 60. For the second set, our script finds the mean squared velocity at each energy in bins of 0.005 meV, on up to eight randomly shifted k-meshes.", "BoltzTraP2 interpolated the bands from 916 k-points that symmetry leaves distinct, and misses further points near the edges by about 1 meV. The crystal's lattice planes lie up to 9.0 Å apart, so each k-point near a band edge was put on a line of 16 across the zone, at right angles to those planes. As a check, the sums were repeated with lines of half as many, and with a Fourier series that is smoother from one line to the next, each time with other random shifts. That changes the given tables of Seebeck coefficients and conductivities by 1% or less, with a coefficient's size taken as at least 86 μV/K and at most 500."]}, "run_times": {"this_property": ["r²SCAN single point (12 atoms, 32 k-points): 10 s on 4 vCPUs (AMD EPYC).", "r²SCAN single point (12 atoms, 144 k-points): 8 s on 16 vCPUs (AMD EPYC).", "r²SCAN single point with band energies, 2 runs (12 atoms, 32 k-points): 7 s (bands at 44 k-points) and 15 s (bands at 145 k-points) on 16 vCPUs (AMD EPYC).", "r²SCAN+SOC single point with band energies, 5 runs (12 atoms, 32 k-points): from 12 s (bands at 10 k-points) to 53 s (bands at 78 k-points) on 16 vCPUs, summing to 2.5 min.", "Gaussian-process model of a hybrid's correction to the bands, 3 runs: 1 s each on 4 vCPUs (AMD EPYC), summing to 3 s.", "HSE06+SOC single point with band energies, 2 runs (12 atoms, 18 k-points, light settings): 67 s (bands at 12 k-points) and 3.8 min (bands at 18 k-points) on 16 vCPUs.", "r²SCAN+SOC single point with band energies, 5 runs (12 atoms, 32 k-points): from 45 s (bands at 139 k-points) to 2.3 min (bands at 140 k-points) on 16 vCPUs (Intel Xeon), summing to 7.0 min.", "BoltzTraP2, band interpolation and Boltzmann transport, 3 runs (12 atoms, 2 bands): from 5 s (460 irreducible k-points) to 11 s (916 irreducible k-points) on 4 vCPUs (AMD EPYC), summing to 26 s.", "BoltzTraP2, band interpolation and search for valleys (12 atoms, 2 bands, 225 irreducible k-points): 2 s on 4 vCPUs (AMD EPYC).", "Together these used 4.0 vCPU-hours."]}}